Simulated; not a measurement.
{"formula": "TlInP2Se6", "space_group": "P-1", "property": "relaxed structure and ground state", "method": {"name": "optB86b-vdW", "program": "VASP 6.6.1", "in_general": "The crystal is relaxed with density functional theory in VASP, a plane-wave PAW code, using optB86b-vdW, a nonlocal van der Waals functional, with spin. DFT starts from a learned potential's guess (PET-MAD or PET-OMat) where that lies near the starting structure, and from the starting structure too where the guess goes far. A few collinear magnetic orders are tried wherever a moment survives, and the relaxation keeps the starting symmetry unless such an order lowers it. All this is at 0 K, for perfectly ordered crystals, without zero-point energy, spin–orbit coupling or a Hubbard U. VASP gives the energies, forces and stresses, and our own optimiser moves the atoms and the cell, with the stress corrected for the finite cutoff.", "caveats": ["Spin–orbit coupling, which is left out, may narrow this gap. In our tests on 202 insulators with thallium, pooled over methods from PBE and r²SCAN to hybrids and G₀W₀, it took 0.15 eV off the gap in the median, and up to 1.0."]}, "values": {"volume_Å3_per_atom": 26.54, "density_g_per_cm3": 5.35, "formation_energy_eV_per_atom": -0.259, "band_gap_eV": 1.27, "least_direct_gap_eV": 1.43, "magnetic_order": "none"}, "structure": {"cell": {"a": 6.492, "b": 7.541, "c": 12.208, "alpha": 100.2, "beta": 93.7, "gamma": 114.1}, "sites": [["Tl", "2i", 0.1843, 0.332, 0.0395], ["In", "2i", 0.2916, 0.0638, 0.5935], ["P", "2i", 0.0638, 0.6518, 0.2972], ["P", "2i", 0.2006, 0.9492, 0.2455], ["Se", "2i", 0.0642, 0.2911, 0.5368], ["Se", "2i", 0.0976, 0.9814, 0.7817], ["Se", "2i", 0.2126, 0.5656, 0.8309], ["Se", "2i", 0.3347, 0.911, 0.0891], ["Se", "2i", 0.3548, 0.5716, 0.317], ["Se", "2i", 0.47, 0.1665, 0.3914]], "relaxed_in": "optB86b-vdW", "starting_structure": "a measured one from the Crystallography Open Database", "before_relaxation": {"space_group": "P-1", "cell": {"a": 6.431, "b": 7.5, "c": 12.124, "alpha": 100.55, "beta": 93.74, "gamma": 113.45}, "sites": [["Tl", "2i", 0.1888, 0.3281, 0.0387], ["In", "2i", 0.2938, 0.0696, 0.5937], ["P", "2i", 0.066, 0.6531, 0.2967], ["P", "2i", 0.1999, 0.946, 0.2467], ["Se", "2i", 0.0563, 0.285, 0.5373], ["Se", "2i", 0.0946, 0.9807, 0.7765], ["Se", "2i", 0.2043, 0.5604, 0.8306], ["Se", "2i", 0.329, 0.9095, 0.0897], ["Se", "2i", 0.3573, 0.5744, 0.3171], ["Se", "2i", 0.4689, 0.1586, 0.39]]}}, "measured": ["Measured at 175 K: a = 6.431 Å, b = 7.500 Å, c = 12.124 Å, α = 100.55°, β = 93.74° and γ = 113.45° (McGuire et al., Chemistry of Materials, 2005; COD 4000513). The relaxed volume is 1.8% larger. In the measured cell, the relaxed fractional coordinates put every atom within 0.07 Å of its measured place."], "notes_on_the_results": {"notes": ["Relaxed TlInP₂Se₆: space group P-1, 20 atoms in the primitive cell, 26.54 Å³ per atom, 5.35 g/cm³", "Neighbours: Tl has 8 Se at 3.23 to 3.84 Å [1 more Se at 3.99 Å]. In has 6 Se at 2.74 to 2.89 Å [InSe₆ octahedron, angles 78 to 100°]. P1 and P2 have 3 Se at 2.16 to 2.28 Å and 1 P at 2.27 Å. Se1 and Se6 have 1 P at 2.27 to 2.28 Å and 2 In at 2.78 to 2.89 Å. Se2 has 1 P at 2.22 Å, 1 In at 2.74 Å (P–Se–In 101°) and 2 Tl at 3.54 and 3.58 Å. Se3 has 1 P at 2.16 Å and 3 Tl (1 at 3.32, 1 at 3.38 and 1 at 3.84 Å). Se4 has 1 P at 2.17 Å and 2 Tl at 3.23 and 3.81 Å. Se5 has 1 P at 2.22 Å, 1 In at 2.74 Å (P–Se–In 102°) and 1 Tl at 3.42 Å. The shortest Tl–P distance is 3.85 Å and In–In 3.95 Å.", "DFT ends in this structure both from the starting structure and from a learned potential's guess.", "Formation energy: −0.259 eV per atom, from hcp Tl (space group P6_3/mmc), tetragonal In (space group I4/mmm), black P (space group Cmce; measured enthalpies usually start from red P or else from white P, which lies higher) and trigonal Se (space group P3_121).", "Magnetism: no moments survive from a start with parallel spins.", "Band gap (optB86b-vdW): 1.27 eV, indirect, from the zone-boundary point k = (0.5, −0.5, 0.5) to a point near k = (0.02, −0.09, 0.4). The least direct gap is 1.43 eV, at a point near k = (−0.46, 0.34, 0.41). Spin–orbit coupling, which is left out, may narrow this gap. In our tests on 202 insulators with thallium, pooled over methods from PBE and r²SCAN to hybrids and G₀W₀, it took 0.15 eV off the gap in the median, and up to 1.0. Here k is in the reciprocal axes of the conventional cell."]}, "run_times": {"this_calculation": ["VASP, optB86b-vdW single point, 2 runs (20 atoms, 12 k-points, spin-polarised, light settings): 97 s to 1.8 min each on 32 vCPUs.", "The learned potential PET-OMat, finite-difference Hessian to precondition DFT's relaxation, 3 runs (20 atoms): 13 to 16 s each on 4 vCPUs (AMD EPYC), summing to 43 s.", "VASP, optB86b-vdW relaxation, 3 runs (20 atoms): from 3.5 min (6 k-points, 5 steps) to 9.7 min (12 k-points, 7 steps) on 32 vCPUs, summing to 22 min.", "VASP, optB86b-vdW single point with band energies (20 atoms, 18 k-points, bands at 262 k-points): 25 min on 32 vCPUs (AMD EPYC).", "Together these used 27 vCPU-hours."]}}